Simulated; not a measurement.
{"film": "amorphous SiOₓ with x = 1.75", "guest": "Cs", "method": "Plane-wave PAW DFT in our DFT code, at Γ, in fixed periodic cells with one added atom of the guest. Many starts were proposed by a learned potential, and r²SCAN found every structure here, with a cutoff of 330 eV, coarse grids and a held total spin. Energies are single points at those structures, with a free spin and the program's search for lower electronic states, in r²SCAN, r²SCAN+rVV10 and PBEsol at 570 eV, and in HSE06 and DD-PBE0 at 510 eV. (The cutoffs are smooth, and the program's warnings quote their upper ends, 10% higher.) Another method may prefer another site, spin or path than r²SCAN's. DD-PBE0 is PBE0 with 1/ε∞ of exact exchange, here 0.43. A full shell with a wide gap was tested for a magnetic state only in r²SCAN. There is no spin–orbit coupling, and no thermal or zero-point term. A cell's highest filled and lowest empty Kohn–Sham levels are given where they lie at the guest, shifted for its images, which can put them outside the gap.", "cells": "The film is modelled by 5 periodic cells, with no surface, which were chosen from 12 for a low energy and a wide gap. Each was built from chosen groups, with no dangling bond, by Wooten, Winer and Weaire's bond switching on our own rough springs, at a chosen 2.2 g/cm³, so its chemistry is assumed, and a deposited film has more defects. The learned potential PET-MAD-S 1.6 then relaxed each, with or without a brief anneal, and kept whichever of 30 or more local disturbances lowered it, and r²SCAN+rVV10 relaxed it to zero stress. This record uses 2 of them.", "check_against_measurements": "We found no measured energy of solution or charge level to check these against. Ten ions' bonds in silica, two silicate glasses and As₂Se₃ were a mean of 3.7% from those in X-ray absorption, and mostly too long, which missed our mark of 3%. The measured ions have compensating charges nearby, which these lack, and six are in a glass of another composition.", "known_errors": "Cells scatter by a median 0.14 eV, and in 10 trials another seed's first search moved the stablest energy by a mean of 0.15 eV (each about 6% of a typical one), and at worst by 0.65 eV. In cells four times as large, 9 energies at charge +1 moved by a mean of 0.02 eV (about 1%), 16 at +2 by 0.10 eV (2%), and 10 at higher charges by 0.25 eV (5%), and at worst by 0.53 eV. About a tenth of charged sites have a potential that is centred away from the guest, and can be further off. VASP's r²SCAN, at the same structures, differed from 21 energies of solution by a mean of 0.04 eV (1.5%). A search twice as hard found a site over 0.1 eV lower for 16 of 81 charges, and ended that much higher for 3. Real films have rarer and deeper sites, and other defects, than a few small cells do, and their density may differ.", "film_alone": {"atoms_in_a_cell": {"Si": 40, "O": 70}, "density_g_per_cm3": 2.28, "r²SCAN_permittivity_at_Γ_as_a_median_of_three_cells": {"static": 4.16, "optical": 2.35}, "gap_at_Γ_eV": {"r²SCAN": 4.88, "r²SCAN+rVV10": 4.83, "PBEsol": 4.38, "HSE06": 5.78, "DD-PBE0": 8.06}}, "definitions": "An energy of solution is that of moving one atom from its own crystal (bcc Cs, relaxed in each semilocal method on a dense mesh), or from the vacuum, to the lowest site found in a cell. Any electrons go to or from the middle of that method's gap. A real contact sets another Fermi level, and each eV higher adds the charge × 1 eV, so a negative energy needn't mean that the metal dissolves. A charge is the whole cell's, and needn't be the guest's oxidation state. Its images are corrected by Kumagai and Oba's scheme. Charges from 0 to +1 were tried. A learned potential relaxed over 100 starts in a cell, in its voids and its bonds, and at each charge r²SCAN relaxed the lowest few and some others. The guest replaces no atom, so a slow reaction with the film could end lower. A charge has values only if r²SCAN leaves no loose electron, hole or spin in the film in at least half of the cells, though the film's own bonds may take up or give a pair of electrons. A level under 0 or over the gap lies in a band. Two of the film's atoms count as bonded up to 0.33 Å over their covalent radii's sum, unless both are Si, Ge, B or P and they share two or more N, O or C neighbours. A bond is listed as broken or made only if their distance also changes by over 0.5 Å, and a metal's contacts with metals, Si or Ge aren't listed.", "stablest_charge_at_mid-gap": {"r²SCAN": "+1", "r²SCAN+rVV10": "+1", "PBEsol": "+1", "HSE06": "+1", "DD-PBE0": "+1"}, "its_mean_energy_of_solution_eV": {"from_its_crystal": {"r²SCAN": -1.92, "r²SCAN+rVV10": -2.21, "PBEsol": -1.72}, "from_the_free_atom": {"r²SCAN": -2.59, "r²SCAN+rVV10": -2.98, "PBEsol": -2.49, "HSE06": -2.39, "DD-PBE0": -2.6}}, "references'_moments_μB": {"the_free_atom": 1.0}, "methods_agree_on": {"the_sign_from_its_crystal": true, "the_sign_from_the_free_atom": true}, "by_charge": {"+1": {"mean_from_its_crystal_eV": {"r²SCAN": -1.92, "r²SCAN+rVV10": -2.21, "PBEsol": -1.72}, "mean_from_the_free_atom_eV": {"r²SCAN": -2.59, "r²SCAN+rVV10": -2.98, "PBEsol": -2.49, "HSE06": -2.39, "DD-PBE0": -2.6}, "r²SCAN_lowest_sites": {"cell 1": {"from_its_crystal_eV": -1.8, "charge_correction_in_that_eV": 0.47, "film's_bonds_changed": "none", "neighbours_Å": "O 3.09, O 3.12, O 3.12, O 3.12, O 3.20, O 3.31, O 3.32, O 3.35, O 3.56", "cell's_moment_μB": 0, "atoms_within_3.6_Å_of_the_guest_xyz": "O -3.08 0.14 0.24; O -1.11 -2.63 1.26; O 0.31 3.00 -0.79; O 1.45 -2.45 1.28; O 2.30 0.03 -2.23; O 3.27 0.47 0.22; O -2.18 2.36 -0.83; O 1.02 -2.11 -2.40; O 2.13 2.60 1.17"}, "cell 2": {"from_its_crystal_eV": -2.04, "charge_correction_in_that_eV": 0.45, "film's_bonds_changed": "none", "neighbours_Å": "O 3.01, O 3.02, O 3.14, O 3.15, O 3.15, O 3.20, O 3.55, O 3.60, O 3.63", "cell's_moment_μB": 0, "atoms_within_3.6_Å_of_the_guest_xyz": "O 2.49 -1.48 -0.81; O 0.92 -2.79 0.71; O -0.53 2.82 1.26; O -2.50 0.17 -1.89; O 1.83 2.04 1.54; O -3.07 0.60 0.70; O 2.64 0.55 -2.30; O 1.28 0.09 3.36"}}}}, "charges_with_no_value": {"0": "In r²SCAN an electron lies in the film, away from the guest, in most or all of the cells."}, "run_times": ["the guest's starting places, by geometry alone, 2 runs: 8 to 10 s each on 4 vCPUs (AMD EPYC 9755).", "relaxations with a learned potential, and not DFT, 8 runs (111 atoms): 3 to 30 s each on one shared H100.", "relaxations at each charge, in r²SCAN at the searches' cutoff, in our DFT code, 2 runs (111 atoms): 31 to 42 s each on one H100.", "single points in r²SCAN, then r²SCAN+rVV10, then PBEsol, with the search for lower states, in our DFT code, 4 runs (110 to 111 atoms): 52 to 105 s each on 8 vCPUs (AMD EPYC, AMD EPYC 9755).", "single points in HSE06, then DD-PBE0, with the search for lower states, in our DFT code, 2 runs (110 atoms): 16 to 18 s each on one H200.", "single points in HSE06, then DD-PBE0, with the search for lower states, in our DFT code, 2 runs (111 atoms): 14 s each on one H100.", "relaxations of the film with the guest taken out, in r²SCAN at the searches' cutoff, in our DFT code, 2 runs (110 atoms): 45 to 52 s each on 4 vCPUs (AMD EPYC 9755).", "the free atom in r²SCAN, in our DFT code (1 atoms): 30 s on 8 vCPUs (AMD EPYC).", "the free atom in r²SCAN+rVV10, in our DFT code (1 atoms): 37 s on 8 vCPUs (AMD EPYC).", "the free atom in PBEsol, in our DFT code (1 atoms): 22 s on 8 vCPUs (AMD EPYC).", "the free atom in HSE06, in our DFT code (1 atoms): 32 s on 8 vCPUs (AMD EPYC).", "the free atom in DD-PBE0, in our DFT code (1 atoms): 127 s on 8 vCPUs (AMD EPYC 9755).", "the guest's own crystal, relaxed in r²SCAN, in our DFT code (1 atoms): 26 s on 8 vCPUs (AMD EPYC).", "the guest's own crystal, relaxed in r²SCAN+rVV10, in our DFT code (1 atoms): 19 s on 8 vCPUs (AMD EPYC).", "the guest's own crystal, relaxed in PBEsol, in our DFT code (1 atoms): 12 s on 8 vCPUs (AMD EPYC)."]}